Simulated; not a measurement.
{"material": "amorphous Zr₃₆La₂₆Si₂₆Ti₁₂ oxide", "nominal_atomic_percent": {"La": 9.06, "O": 65.16, "Si": 9.06, "Ti": 4.18, "Zr": 12.54}, "how_its_cells_were_made": "The learned potential PET-MAD-S 1.6 cooled 6 melts of about 100 atoms (starting temperature 3900 to 4400 K) at 87 to 97 K/ps, with its pressure corrected to DFT's, to 45% of their starting temperature, and then to 300 K in a few ps. VASP, in r²SCAN+rVV10 without spin, then relaxed each glass's atoms and volume at 0 K. Springs kept the hot anions from pairing. So fast a quench leaves more disorder than a real glass has, and the composition may really crystallise or unmix.", "cell": "Number 1 of 6. One cell's values scatter about the glass's.", "atoms_in_the_cell": {"La": 10, "O": 67, "Si": 9, "Ti": 4, "Zr": 13}, "structure": {"method": "A learned potential's quench, last relaxed in r²SCAN+rVV10 by our DFT code.", "cubic_cell_side_angstrom": 11.181, "positions_angstrom": {"La": [[4.99, 5.64, 0.88], [7.58, 3.44, 10.86], [9.94, 0.26, 5.27], [8.17, 7.47, 5.38], [7.15, 10.56, 2.68], [6.71, 7.19, 8.75], [0.29, 4.94, 0.85], [3.05, 0.26, 8.69], [2.52, 7.43, 9.49], [5.15, 3.98, 8.15]], "O": [[4.15, 0.13, 10.67], [2.44, 4.0, 8.26], [1.37, 8.56, 2.55], [10.76, 10.19, 7.55], [4.23, 8.64, 1.15], [7.4, 5.58, 7.23], [2.98, 5.18, 10.7], [4.77, 8.38, 9.77], [5.97, 2.13, 6.68], [5.9, 5.17, 9.97], [9.92, 4.23, 8.87], [6.42, 4.77, 4.14], [2.81, 9.49, 7.46], [8.65, 9.0, 1.24], [3.84, 6.26, 7.8], [6.18, 1.54, 11.1], [1.7, 9.77, 10.03], [0.52, 6.26, 10.09], [4.8, 2.5, 4.45], [0.95, 1.65, 8.33], [8.75, 6.71, 10.13], [6.44, 8.9, 4.13], [1.67, 5.47, 2.79], [9.42, 9.39, 4.03], [1.99, 0.05, 1.06], [11.04, 6.95, 4.09], [10.18, 6.82, 1.2], [8.46, 0.95, 3.66], [10.22, 5.89, 6.75], [8.85, 1.46, 9.38], [6.48, 7.58, 0.34], [5.2, 3.48, 1.22], [1.88, 5.83, 5.72], [8.69, 0.51, 1.03], [3.65, 2.65, 10.1], [0.76, 7.63, 7.94], [11.0, 0.4, 10.67], [11.01, 9.59, 0.83], [11.12, 1.08, 3.09], [5.92, 0.22, 8.76], [8.44, 6.9, 3.01], [1.8, 3.46, 4.5], [8.93, 9.83, 9.59], [1.13, 3.31, 10.5], [10.25, 4.04, 3.03], [7.56, 5.41, 1.13], [8.32, 10.6, 7.08], [9.95, 3.0, 0.36], [0.98, 1.17, 5.54], [7.83, 3.09, 2.16], [2.48, 2.85, 2.16], [5.05, 11.12, 5.51], [7.33, 3.25, 8.46], [4.34, 4.64, 5.88], [3.88, 7.2, 5.31], [3.52, 9.02, 3.91], [10.98, 3.57, 6.29], [3.99, 4.74, 3.34], [8.93, 4.92, 5.02], [2.73, 0.35, 3.69], [8.79, 2.12, 6.47], [4.8, 0.25, 2.07], [9.06, 8.09, 7.72], [6.35, 10.08, 11.16], [6.24, 8.19, 6.7], [3.45, 1.79, 6.69], [1.05, 8.94, 5.33]], "Si": [[5.38, 8.74, 0.03], [0.95, 10.53, 0.06], [2.49, 4.13, 3.17], [3.42, 5.99, 6.27], [9.27, 9.68, 8.01], [5.02, 4.11, 4.45], [2.53, 3.83, 9.89], [4.79, 1.5, 5.78], [5.75, 0.2, 10.35]], "Ti": [[1.52, 1.55, 3.8], [8.37, 7.04, 0.75], [9.4, 10.34, 0.1], [1.08, 9.15, 7.08]], "Zr": [[11.04, 5.06, 4.89], [9.49, 2.03, 2.23], [10.64, 2.27, 9.69], [5.01, 9.07, 5.43], [10.31, 6.41, 8.7], [8.19, 4.83, 3.1], [8.84, 4.14, 7.04], [3.22, 10.11, 2.3], [4.2, 1.87, 0.93], [7.55, 1.29, 7.81], [1.98, 7.6, 4.19], [10.4, 8.32, 2.63], [1.52, 2.76, 6.78]]}}, "density": {"method": "The volume that VASP's r²SCAN+rVV10 gave after the learned potential's quench.", "known_error": "It was 4% from the measured density (root mean square) in 45 oxide glasses and dense films.", "g_per_cm3": 4.86}, "thermal_conductivity": {"method": "Calculated by the harmonic theory of Allen and Feldman, in r²SCAN+rVV10 without spin, by our plane-wave PAW DFT code. That relaxed the cell's atoms again at its volume, to 0.003 eV/Å, and found its force constants by perturbation theory, at 500 eV and Γ. They were interpolated to 4×4×4 wavevectors, with the long-ranged forces of the Born charges. A mode's diffusivity sums its couplings to the others by the heat flux, and we gave that sum's delta function a Gaussian's standard deviation of 1.1 meV, which is four spacings of the lower half of the modes. The modes have Bose–Einstein statistics, and the structure is frozen at every temperature. Anharmonicity, the long free paths of sound waves, any electrons' heat and a film's interfaces are left out.", "known_error": "It usually reads low, and it failed its check on films. For about 55 bulk oxide glasses at room temperature, it gave a median 0.8 of the measured value, and 0.65 to 1.1 for eight in ten. About a quarter of those were measured as diffusivities, which we multiplied by our own heat capacities. For 19 oxide and nitride films the median was 0.8 too, but that range was 0.5 to 1.6, and it predicted the changes between one laboratory's films no better than assuming none. In–Zn and In–Ga–Zn oxides read 0.45 to 0.75, and no oxide of Hf or Zr could be checked. Other temperatures are nearly unchecked, and the cold values can be much lower still, as Si₃N₄'s was at 100 K.", "cautions": ["Some of these results are doubtful; see the notes after them."], "at_300_k_w_per_m_k": 0.798, "along_x_y_and_z_at_300_k_w_per_m_k": [0.778, 0.813, 0.804], "by_temperature_w_per_m_k": {"100 K": 0.421, "150 K": 0.571, "200 K": 0.675, "250 K": 0.747, "300 K": 0.798, "400 K": 0.863, "500 K": 0.899, "600 K": 0.921}, "notes_on_the_results": {"cautions": ["In this cell, some interpolated modes away from Γ are imaginary, and are left out."]}}, "dielectric_response": {"method": "Perturbation theory in r²SCAN+rVV10 by our DFT code, on a shifted 2×2×2 mesh, with the ions' part from the harmonic modes at Γ. One soft mode can dominate that part in a cell.", "known_error": "These weren't themselves checked against measurements. In 356 oxide cells both constants were a median 2% above those of a method in VASP, whose static constant erred by about 25% against measured oxides. That one was 1.6 to 1.8 times too high for five of nine films with much La or Zr, and only 0.4 to 0.6 of the four highest measured constants, those of Nb₂O₅, SrTa₂O₆, LaLuO₃ and a bismuth borate.", "electronic_dielectric_constant": 3.94, "static_dielectric_constant": 22.5, "mean_born_charges_e": {"La": 4.18, "O": -2.32, "Si": 3.41, "Ti": 4.32, "Zr": 5.04}}, "run_times": ["r²SCAN+rVV10 relaxation, perturbation theory with a field and Allen–Feldman sums in our DFT code (103 atoms): 613 s on 16 vCPUs (AMD EPYC)."]}